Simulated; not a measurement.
{"formula": "Ca3AgGa3Sn2", "space_group": "P-62m", "property": "electric field gradients and quadrupole couplings", "method": {"name": "r²SCAN", "program": "dft", "known_error": "In our tests on 74 crystals, 83 quadrupole couplings of various elements lay typically 10% from the measured ones, and within 25% four times in five, though small ones can be far off."}, "notes": ["The gradients are for atoms at rest. Vzz is the tensor's principal value of largest size. A coupling is the size of eQVzz/h, for the isotope's tabulated quadrupole moment Q (Stone, IAEA, INDC(NDS)-0833, 2021).", "Spin–orbit coupling is left out, which can move the gradients at and beside Sn. In our tests it moved some heavy elements' by next to nothing, and Bi's in Bi₂Se₃ by over half."], "caution": "Some of these results are doubtful; see the notes after them.", "values": {"sites": {"Ca": {"Vzz_1e21_V_per_m2": -1.16, "asymmetry": 0.68, "isotope": "43Ca", "quadrupole_coupling_size_MHz": 1.14, "highest_NQR_line_MHz": 0.233}, "Ag": {"Vzz_1e21_V_per_m2": -3.65, "asymmetry": 0.0}, "Ga": {"Vzz_1e21_V_per_m2": -4.23, "asymmetry": 0.19, "Vzz_axis": "along c", "isotope": "69Ga", "quadrupole_coupling_size_MHz": 17.5, "highest_NQR_line_MHz": 8.81}, "Sn": {"Vzz_1e21_V_per_m2": -24.0, "asymmetry": 0.0}}}, "structure": {"cell": {"a": 7.315, "c": 4.552}, "sites": [["Ca", "3f", 0.4135, 0, 0], ["Ag", "1a", 0, 0, 0], ["Ga", "3g", 0.77, 0, 0.5], ["Sn", "2d", "1/3", "2/3", 0.5]], "relaxed_in": "r²SCAN", "starting_structure": "a guess, made by putting other elements into a known structure and scaling its cell"}, "ground_state": {"method": "r²SCAN", "program": "dft", "energy_above_hull_meV_per_atom": 81, "magnetic_order": "none"}, "notes_on_the_results": {"notes": ["By Löwdin's projections, Ga's p orbital along the axis of Vzz holds 0.93 electrons, and the two across it 0.69 each on average. These counts move charge from anions to cations, so they compare only between sites with like neighbours, and to about 0.03 electron. In our tests such counts followed large changes of a gradient, but not always those of about 10%.", "At Ca, Ag and Sn, a coarser mesh of k-points may change the gradient by up to a quarter, or by 0.04 × 10²¹ V/m² where it is small."]}, "run_times": {"this_property": ["r²SCAN single point with electric field gradients (9 atoms, 2,178 k-points): 25 s on 16 vCPUs (AMD EPYC).", "r²SCAN single point with electric field gradients (9 atoms, 1,134 k-points): 35 s on 4 vCPUs (AMD EPYC).", "r²SCAN single point (9 atoms, 539 k-points): 28 s on 4 vCPUs (AMD EPYC).", "Together these used 11 vCPU-minutes."]}}